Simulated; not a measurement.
{"formula": "Nb6PtSb", "space_group": "Pm-3", "property": "Bader charges", "method": {"name": "r²SCAN, with Bader's analysis of the density", "program": "our DFT code", "known_error": "In our tests on over 100 crystals, our DFT code's and VASP's mean charges of an element differed by 0.01 e in the median, and by about 0.3 e at most, in perchlorates, where our DFT code's match a calculation with all the electrons."}, "notes": ["A Bader charge is not an oxidation state: in a salt it's usually smaller, and in an alloy it also counts how the atoms share the space.", "Our own script averages the atoms' charges, and gives any maximum of the density on a bond between two like atoms of a non-metal or metalloid to those atoms.", "Electrons between the atoms, as in an electride, count as an atom's unless the density has a maximum there.", "The values leave out spin–orbit coupling."], "caution": "The crystal's structure or ground state is in some doubt; see the notes after the results.", "structure": {"cell": {"a": 5.23}, "sites": [["Nb", "6f", 0.246, 0, 0.5], ["Pt", "1a", 0, 0, 0], ["Sb", "1b", 0.5, 0.5, 0.5]], "relaxed_in": "r²SCAN", "starting_structure": "a calculated one, made by putting other elements into a structure from the Materials Project or the Crystallography Open Database and relaxing it with the learned potential PET-OMat"}, "values": {"mean_charges_e": {"Nb": 0.53, "Pt": -1.99, "Sb": -1.2}, "mean_basin_volumes_Å3": {"Nb": 16.1, "Pt": 23.3, "Sb": 23.0}}, "ground_state": {"method": "r²SCAN", "program": "our DFT code", "energy_above_hull_meV_per_atom": 78, "magnetic_order": "ferromagnetic", "kind_of_order_is_decided_in_this_method": false}, "notes_on_the_results": {"notes": ["The remaining notes are on the crystal's structure and ground state.", "The magnetic order is undecided, since the lowest states are too close to rank with confidence. DFT often gives a metal weak moments that the real one lacks, so this one's may not be real."]}, "run_times": {"this_property": ["Our DFT code, r²SCAN single point with Bader charges (8 atoms, 686 k-points, spin-polarised): 50 s on 4 vCPUs (AMD EPYC)."]}}